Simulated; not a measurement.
{"material": "amorphous Sn₆₅Ga₂₉In₆ oxide", "nominal_atomic_percent": {"Ga": 10.27, "In": 2.12, "O": 64.6, "Sn": 23.01}, "how_its_cells_were_made": "The learned potential PET-MAD-S 1.6 cooled 6 melts of about 98 atoms (starting temperature 3300 to 3700 K) at 73 to 82 K/ps, with its pressure corrected to DFT's, to 45% of their starting temperature, and then to 300 K in a few ps. VASP, in r²SCAN+rVV10 without spin, then relaxed each glass's atoms and volume at 0 K. Springs kept the hot anions from pairing. So fast a quench leaves more disorder than a real glass has, and the composition may really crystallise or unmix.", "cell": "Number 5 of 6. One cell's values scatter about the glass's.", "atoms_in_the_cell": {"Ga": 10, "In": 2, "O": 62, "Sn": 22}, "structure": {"method": "A learned potential's quench, last relaxed in r²SCAN+rVV10 by our DFT code.", "cubic_cell_side_angstrom": 10.568, "positions_angstrom": {"Ga": [[3.71, 8.63, 2.65], [8.63, 10.36, 3.35], [10.4, 2.14, 2.23], [4.73, 9.75, 0.28], [6.75, 4.27, 9.08], [2.9, 2.26, 7.35], [4.48, 2.09, 9.97], [6.89, 5.03, 6.04], [8.85, 7.11, 5.63], [2.86, 10.42, 5.21]], "In": [[1.16, 4.99, 3.45], [6.31, 9.23, 6.04]], "O": [[3.37, 8.32, 0.86], [6.42, 2.05, 4.75], [5.76, 0.77, 10.44], [9.0, 0.49, 9.5], [10.22, 6.62, 1.32], [7.6, 7.49, 1.6], [4.74, 7.5, 3.73], [10.03, 2.82, 7.34], [10.21, 5.95, 4.64], [10.47, 8.09, 6.01], [4.51, 2.06, 2.95], [0.07, 4.16, 10.0], [6.83, 0.21, 7.4], [0.64, 9.03, 0.6], [2.87, 6.53, 7.32], [8.4, 8.41, 9.76], [5.18, 5.17, 5.38], [4.76, 0.05, 5.43], [2.73, 5.33, 4.73], [5.47, 8.55, 9.65], [0.52, 3.25, 5.09], [1.99, 0.91, 6.56], [4.4, 1.54, 8.21], [4.04, 2.63, 5.89], [1.09, 1.44, 9.19], [2.3, 3.11, 3.26], [6.44, 3.67, 7.32], [2.28, 5.45, 1.61], [3.25, 10.37, 3.31], [9.27, 0.24, 6.26], [3.33, 5.88, 9.86], [10.26, 3.95, 2.47], [4.99, 7.83, 6.75], [5.32, 9.64, 2.04], [8.2, 3.94, 5.14], [2.5, 8.53, 5.49], [0.97, 0.03, 4.49], [1.89, 7.76, 2.93], [7.08, 9.92, 4.18], [5.97, 6.1, 8.72], [6.98, 1.66, 2.24], [0.52, 5.67, 7.36], [9.3, 1.54, 3.67], [2.73, 3.66, 8.38], [7.27, 6.69, 4.64], [2.7, 8.84, 8.64], [3.26, 2.93, 0.58], [3.24, 0.35, 0.16], [0.98, 6.89, 9.53], [7.99, 8.35, 6.82], [0.18, 9.35, 8.33], [7.68, 4.68, 2.34], [5.44, 3.7, 10.25], [7.81, 2.72, 9.39], [9.62, 8.8, 3.23], [9.23, 2.46, 0.81], [8.43, 5.72, 6.88], [5.48, 6.36, 1.0], [1.0, 0.98, 1.62], [8.5, 10.3, 1.47], [7.99, 5.38, 10.11], [4.98, 4.69, 2.78]], "Sn": [[4.14, 4.8, 0.87], [7.62, 1.24, 0.32], [9.88, 2.37, 9.28], [3.85, 6.8, 5.46], [5.58, 0.51, 3.48], [0.14, 1.43, 5.78], [8.76, 9.82, 7.94], [5.83, 1.82, 6.72], [1.58, 5.06, 8.95], [7.74, 3.0, 3.51], [3.99, 3.74, 4.25], [6.38, 6.33, 2.86], [9.95, 4.52, 6.15], [9.29, 4.82, 0.94], [4.25, 7.3, 8.61], [6.89, 7.12, 10.23], [1.53, 10.18, 9.74], [9.29, 8.49, 1.07], [2.81, 1.55, 2.03], [0.75, 8.61, 4.29], [1.67, 7.22, 0.87], [1.18, 7.75, 7.59]]}}, "density": {"method": "The volume that VASP's r²SCAN+rVV10 gave after the learned potential's quench.", "known_error": "It was 4% from the measured density (root mean square) in 45 oxide glasses and dense films.", "g_per_cm3": 6.37}, "thermal_conductivity": {"method": "Calculated by the harmonic theory of Allen and Feldman, in r²SCAN+rVV10 without spin, by our plane-wave PAW DFT code. That relaxed the cell's atoms again at its volume, to 0.003 eV/Å, and found its force constants by perturbation theory, at 500 eV and Γ. They were interpolated to 4×4×4 wavevectors, with the long-ranged forces of the Born charges. A mode's diffusivity sums its couplings to the others by the heat flux, and we gave that sum's delta function a Gaussian's standard deviation of 1.1 meV, which is four spacings of the lower half of the modes. The modes have Bose–Einstein statistics, and the structure is frozen at every temperature. Anharmonicity, the long free paths of sound waves, any electrons' heat and a film's interfaces are left out.", "known_error": "It usually reads low, and it failed its check on films. For about 55 bulk oxide glasses at room temperature, it gave a median 0.8 of the measured value, and 0.65 to 1.1 for eight in ten. About a quarter of those were measured as diffusivities, which we multiplied by our own heat capacities. For 19 oxide and nitride films the median was 0.8 too, but that range was 0.5 to 1.6, and it predicted the changes between one laboratory's films no better than assuming none. In–Zn and In–Ga–Zn oxides read 0.45 to 0.75, and no oxide of Hf or Zr could be checked. Other temperatures are nearly unchecked, and the cold values can be much lower still, as Si₃N₄'s was at 100 K.", "at_300_k_w_per_m_k": 0.846, "along_x_y_and_z_at_300_k_w_per_m_k": [0.908, 0.847, 0.783], "by_temperature_w_per_m_k": {"100 K": 0.453, "150 K": 0.609, "200 K": 0.717, "250 K": 0.793, "300 K": 0.846, "400 K": 0.913, "500 K": 0.949, "600 K": 0.971}}, "dielectric_response": {"method": "Perturbation theory in r²SCAN+rVV10 by our DFT code, on a shifted 2×2×2 mesh, with the ions' part from the harmonic modes at Γ. One soft mode can dominate that part in a cell.", "known_error": "These weren't themselves checked against measurements. In 356 oxide cells both constants were a median 2% above those of a method in VASP, whose static constant erred by about 25% against measured oxides. That one was 1.6 to 1.8 times too high for five of nine films with much La or Zr, and only 0.4 to 0.6 of the four highest measured constants, those of Nb₂O₅, SrTa₂O₆, LaLuO₃ and a bismuth borate.", "electronic_dielectric_constant": 4.17, "static_dielectric_constant": 14.7, "mean_born_charges_e": {"Ga": 3.07, "In": 3.41, "O": -2.07, "Sn": 4.13}}, "run_times": ["r²SCAN+rVV10 relaxation, perturbation theory with a field and Allen–Feldman sums in our DFT code (96 atoms): 627 s on 16 vCPUs (AMD EPYC)."]}